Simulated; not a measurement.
{"series": "on hydroxylated anatase TiO₂(001), with 4.7 terminal OH per nm²: HY replaces a surface OH with Y, releasing H₂O", "what_changes": "the molecule HY", "about": "These values are gathered from the members' own records, and the series may have further members that aren't given here. A pair of members is compared in the methods that have both. The methods disagree on it if two put it in opposite orders, each by more than any stated margin, and it's otherwise too close to tell if one is within that margin. Signs are counted likewise. A percentage is null where the mean size is within the margin. Agreement between methods doesn't show that they're right.", "quantities": [{"quantity": "the barrier from the lowest earlier minimum on the surface to the saddle, in eV", "methods_and_checks": ["Plane-wave PAW DFT on slabs in the DFT code, with no zero-point terms. A learned potential proposed the structures, r²SCAN+rVV10 converged them, and any other method is a single point on those. This sort of step hasn't been checked against measurements. Where 17 of our saddles' energies from the gas were set against experiments, mostly for small molecules on silicon and metals, r²SCAN+rVV10 was off by 0.38 eV on average (70% of their mean size), and too low in 16. On the same structures the error was 0.30 eV (55%) in rev-vdW-DF2, 0.28 eV (51%) in RPBE. RPBE has no dispersion term, so can put a state that dispersion binds, as it does a large adsorbed molecule, far too high. The methods' agreement is therefore also counted without it."], "members": [{"member": "AcOH", "note": "Only a later part of the step has a saddle."}, {"member": "CF₃COOH", "note": "Only a later part of the step has a saddle."}, {"member": "EtOH", "r²SCAN+rVV10": 0.37, "HSE06-D3(BJ)": 0.57, "rev-vdW-DF2": 0.53, "RPBE": 1.07, "ωB97M-V": 0.39}, {"member": "EtSH", "note": "Its own record lists a doubt. It counts from the gas bound at another site.", "r²SCAN+rVV10": 0.75, "HSE06-D3(BJ)": 0.95, "rev-vdW-DF2": 0.8, "RPBE": 1.03, "ωB97M-V": 0.94}, {"member": "HCOOH", "note": "Only a later part of the step has a saddle."}, {"member": "H₂O₂", "note": "Its own record lists a doubt.", "r²SCAN+rVV10": 0.57, "HSE06-D3(BJ)": 0.91, "rev-vdW-DF2": 0.71, "RPBE": 1.09, "ωB97M-V": 0.67}, {"member": "H₂S", "r²SCAN+rVV10": 0.7, "HSE06-D3(BJ)": 0.88, "rev-vdW-DF2": 0.82, "RPBE": 1.27, "ωB97M-V": 0.84}, {"member": "MeOH", "r²SCAN+rVV10": 0.42, "HSE06-D3(BJ)": 0.63, "rev-vdW-DF2": 0.55, "RPBE": 0.99, "ωB97M-V": 0.45}, {"member": "MeSO₃H", "note": "Only a later part of the step has a saddle."}, {"member": "NH₃", "note": "Its own record lists a doubt. It counts from the gas bound at another site.", "r²SCAN+rVV10": 1.16, "HSE06-D3(BJ)": 1.28, "rev-vdW-DF2": 1.2, "RPBE": 1.43, "ωB97M-V": 1.18}, {"member": "N₂H₄", "note": "Its own record lists a doubt.", "r²SCAN+rVV10": 0.77, "HSE06-D3(BJ)": 0.73, "rev-vdW-DF2": 0.74, "RPBE": 0.73, "ωB97M-V": 0.84}, {"member": "aniline", "note": "Its own record lists a doubt. It counts from the gas bound at another site.", "r²SCAN+rVV10": 1.13, "HSE06-D3(BJ)": 1.3, "rev-vdW-DF2": 1.14, "RPBE": 1.2}, {"member": "phenol", "r²SCAN+rVV10": 0.49, "HSE06-D3(BJ)": 0.78, "rev-vdW-DF2": 0.61, "RPBE": 1.03}, {"member": "tBuOH", "r²SCAN+rVV10": 0.33, "HSE06-D3(BJ)": 0.47, "rev-vdW-DF2": 0.46, "RPBE": 1.04, "ωB97M-V": 0.32}], "agreement": {"margin": 0.03, "all methods but RPBE": {"on_each_member's_sign": {"agree": 10, "disagree": 0}, "on_each_pair's_order": {"agree": 37, "disagree": 3, "too_close_to_tell": 5}}, "all methods": {"on_each_member's_sign": {"agree": 10, "disagree": 0}, "on_each_pair's_order": {"agree": 24, "disagree": 13, "too_close_to_tell": 8}}, "HSE06-D3(BJ) against r²SCAN+rVV10": {"on_each_member's_sign": {"agree": 10, "disagree": 0}, "on_each_pair's_order": {"agree": 39, "disagree": 3, "too_close_to_tell": 3}, "mean_difference": 0.181, "mean_absolute_difference_as_percent_of_the_mean_size": 28.3, "mean_absolute_difference_in_changes_between_members_as_percent_of_their_mean_size": 32.8}, "rev-vdW-DF2 against r²SCAN+rVV10": {"on_each_member's_sign": {"agree": 10, "disagree": 0}, "on_each_pair's_order": {"agree": 39, "disagree": 1, "too_close_to_tell": 5}, "mean_difference": 0.087, "mean_absolute_difference_as_percent_of_the_mean_size": 13.9, "mean_absolute_difference_in_changes_between_members_as_percent_of_their_mean_size": 21.4}, "ωB97M-V against r²SCAN+rVV10": {"on_each_member's_sign": {"agree": 8, "disagree": 0}, "on_each_pair's_order": {"agree": 26, "disagree": 0, "too_close_to_tell": 2}, "mean_difference": 0.07, "mean_absolute_difference_as_percent_of_the_mean_size": 11.4, "mean_absolute_difference_in_changes_between_members_as_percent_of_their_mean_size": 25.5}, "RPBE against r²SCAN+rVV10": {"on_each_member's_sign": {"agree": 10, "disagree": 0}, "on_each_pair's_order": {"agree": 25, "disagree": 13, "too_close_to_tell": 7}, "mean_difference": 0.419, "mean_absolute_difference_as_percent_of_the_mean_size": 63.8, "mean_absolute_difference_in_changes_between_members_as_percent_of_their_mean_size": 87.7}}}, {"quantity": "the largest rise on the whole way from the reactants to the products, any desorption included, in eV", "methods_and_checks": ["Plane-wave PAW DFT on slabs in the DFT code, with no zero-point terms. A learned potential proposed the structures, r²SCAN+rVV10 converged them, and any other method is a single point on those. This sort of step hasn't been checked against measurements. Where 17 of our saddles' energies from the gas were set against experiments, mostly for small molecules on silicon and metals, r²SCAN+rVV10 was off by 0.38 eV on average (70% of their mean size), and too low in 16. On the same structures the error was 0.30 eV (55%) in rev-vdW-DF2, 0.28 eV (51%) in RPBE. RPBE has no dispersion term, so can put a state that dispersion binds, as it does a large adsorbed molecule, far too high. The methods' agreement is therefore also counted without it."], "members": [{"member": "AcOH", "note": "Only a later part of the step has a saddle."}, {"member": "CF₃COOH", "note": "Only a later part of the step has a saddle."}, {"member": "EtOH", "r²SCAN+rVV10": 0.6, "HSE06-D3(BJ)": 0.59, "rev-vdW-DF2": 0.58, "RPBE": 1.07, "ωB97M-V": 0.5}, {"member": "EtSH", "note": "Its own record lists a doubt. It counts from the gas bound at another site.", "r²SCAN+rVV10": 1.0, "HSE06-D3(BJ)": 0.95, "rev-vdW-DF2": 0.9, "RPBE": 1.26, "ωB97M-V": 1.05}, {"member": "HCOOH", "note": "Only a later part of the step has a saddle."}, {"member": "H₂O₂", "note": "Its own record lists a doubt.", "r²SCAN+rVV10": 0.83, "HSE06-D3(BJ)": 0.94, "rev-vdW-DF2": 0.81, "RPBE": 1.09, "ωB97M-V": 0.76}, {"member": "H₂S", "r²SCAN+rVV10": 1.08, "HSE06-D3(BJ)": 1.02, "rev-vdW-DF2": 1.04, "RPBE": 1.27, "ωB97M-V": 1.07}, {"member": "MeOH", "r²SCAN+rVV10": 0.61, "HSE06-D3(BJ)": 0.63, "rev-vdW-DF2": 0.57, "RPBE": 0.99, "ωB97M-V": 0.53}, {"member": "MeSO₃H", "note": "Only a later part of the step has a saddle."}, {"member": "NH₃", "note": "Its own record lists a doubt. It counts from the gas bound at another site.", "r²SCAN+rVV10": 1.66, "HSE06-D3(BJ)": 1.57, "rev-vdW-DF2": 1.5, "RPBE": 1.43, "ωB97M-V": 1.57}, {"member": "N₂H₄", "note": "Its own record lists a doubt.", "r²SCAN+rVV10": 1.44, "HSE06-D3(BJ)": 1.16, "rev-vdW-DF2": 1.22, "RPBE": 0.96, "ωB97M-V": 1.35}, {"member": "aniline", "note": "Its own record lists a doubt. It counts from the gas bound at another site.", "r²SCAN+rVV10": 1.49, "HSE06-D3(BJ)": 1.47, "rev-vdW-DF2": 1.35, "RPBE": 1.39}, {"member": "phenol", "r²SCAN+rVV10": 0.66, "HSE06-D3(BJ)": 0.78, "rev-vdW-DF2": 0.61, "RPBE": 1.03}, {"member": "tBuOH", "r²SCAN+rVV10": 0.56, "HSE06-D3(BJ)": 0.51, "rev-vdW-DF2": 0.52, "RPBE": 1.04, "ωB97M-V": 0.45}], "agreement": {"margin": 0.03, "all methods but RPBE": {"on_each_member's_sign": {"agree": 10, "disagree": 0}, "on_each_pair's_order": {"agree": 41, "disagree": 0, "too_close_to_tell": 4}}, "all methods": {"on_each_member's_sign": {"agree": 10, "disagree": 0}, "on_each_pair's_order": {"agree": 30, "disagree": 9, "too_close_to_tell": 6}}, "HSE06-D3(BJ) against r²SCAN+rVV10": {"on_each_member's_sign": {"agree": 10, "disagree": 0}, "on_each_pair's_order": {"agree": 43, "disagree": 0, "too_close_to_tell": 2}, "mean_difference": -0.031, "mean_absolute_difference_as_percent_of_the_mean_size": 8.2, "mean_absolute_difference_in_changes_between_members_as_percent_of_their_mean_size": 25.6}, "rev-vdW-DF2 against r²SCAN+rVV10": {"on_each_member's_sign": {"agree": 10, "disagree": 0}, "on_each_pair's_order": {"agree": 43, "disagree": 0, "too_close_to_tell": 2}, "mean_difference": -0.083, "mean_absolute_difference_as_percent_of_the_mean_size": 8.4, "mean_absolute_difference_in_changes_between_members_as_percent_of_their_mean_size": 16.0}, "ωB97M-V against r²SCAN+rVV10": {"on_each_member's_sign": {"agree": 8, "disagree": 0}, "on_each_pair's_order": {"agree": 26, "disagree": 0, "too_close_to_tell": 2}, "mean_difference": -0.0625, "mean_absolute_difference_as_percent_of_the_mean_size": 7.7, "mean_absolute_difference_in_changes_between_members_as_percent_of_their_mean_size": 12.2}, "RPBE against r²SCAN+rVV10": {"on_each_member's_sign": {"agree": 10, "disagree": 0}, "on_each_pair's_order": {"agree": 31, "disagree": 8, "too_close_to_tell": 6}, "mean_difference": 0.16, "mean_absolute_difference_as_percent_of_the_mean_size": 32.4, "mean_absolute_difference_in_changes_between_members_as_percent_of_their_mean_size": 75.9}}}, {"quantity": "the saddle's energy from the gas, in eV", "methods_and_checks": ["Plane-wave PAW DFT on slabs in the DFT code, with no zero-point terms. A learned potential proposed the structures, r²SCAN+rVV10 converged them, and any other method is a single point on those. This sort of step hasn't been checked against measurements. Where 17 of our saddles' energies from the gas were set against experiments, mostly for small molecules on silicon and metals, r²SCAN+rVV10 was off by 0.38 eV on average (70% of their mean size), and too low in 16. On the same structures the error was 0.30 eV (55%) in rev-vdW-DF2, 0.28 eV (51%) in RPBE. RPBE has no dispersion term, so can put a state that dispersion binds, as it does a large adsorbed molecule, far too high. The methods' agreement is therefore also counted without it."], "members": [{"member": "AcOH", "note": "Only a later part of the step has a saddle."}, {"member": "CF₃COOH", "note": "Only a later part of the step has a saddle."}, {"member": "EtOH", "r²SCAN+rVV10": -0.48, "HSE06-D3(BJ)": -0.27, "rev-vdW-DF2": -0.28, "RPBE": 0.73, "ωB97M-V": -0.35}, {"member": "EtSH", "note": "Its own record lists a doubt.", "r²SCAN+rVV10": 0.07, "HSE06-D3(BJ)": 0.19, "rev-vdW-DF2": 0.24, "RPBE": 1.26, "ωB97M-V": 0.29}, {"member": "HCOOH", "note": "Only a later part of the step has a saddle."}, {"member": "H₂O₂", "note": "Its own record lists a doubt.", "r²SCAN+rVV10": -0.32, "HSE06-D3(BJ)": 0.08, "rev-vdW-DF2": -0.11, "RPBE": 0.77, "ωB97M-V": -0.07}, {"member": "H₂S", "r²SCAN+rVV10": 0.24, "HSE06-D3(BJ)": 0.37, "rev-vdW-DF2": 0.38, "RPBE": 1.13, "ωB97M-V": 0.45}, {"member": "MeOH", "r²SCAN+rVV10": -0.41, "HSE06-D3(BJ)": -0.19, "rev-vdW-DF2": -0.24, "RPBE": 0.64, "ωB97M-V": -0.27}, {"member": "MeSO₃H", "note": "Only a later part of the step has a saddle."}, {"member": "NH₃", "note": "Its own record lists a doubt.", "r²SCAN+rVV10": 0.3, "HSE06-D3(BJ)": 0.45, "rev-vdW-DF2": 0.47, "RPBE": 1.24, "ωB97M-V": 0.34}, {"member": "N₂H₄", "note": "Its own record lists a doubt.", "r²SCAN+rVV10": -0.35, "HSE06-D3(BJ)": -0.09, "rev-vdW-DF2": -0.13, "RPBE": 0.96, "ωB97M-V": -0.18}, {"member": "aniline", "note": "Its own record lists a doubt.", "r²SCAN+rVV10": 0.05, "HSE06-D3(BJ)": 0.11, "rev-vdW-DF2": 0.26, "RPBE": 1.39}, {"member": "phenol", "r²SCAN+rVV10": -0.42, "HSE06-D3(BJ)": -0.26, "rev-vdW-DF2": -0.2, "RPBE": 1.02}, {"member": "tBuOH", "r²SCAN+rVV10": -0.61, "HSE06-D3(BJ)": -0.45, "rev-vdW-DF2": -0.42, "RPBE": 0.76, "ωB97M-V": -0.51}], "agreement": {"margin": 0.03, "all methods but RPBE": {"on_each_member's_sign": {"agree": 9, "disagree": 1}, "on_each_pair's_order": {"agree": 39, "disagree": 2, "too_close_to_tell": 4}}, "all methods": {"on_each_member's_sign": {"agree": 4, "disagree": 6}, "on_each_pair's_order": {"agree": 29, "disagree": 11, "too_close_to_tell": 5}}, "HSE06-D3(BJ) against r²SCAN+rVV10": {"on_each_member's_sign": {"agree": 9, "disagree": 1}, "on_each_pair's_order": {"agree": 40, "disagree": 0, "too_close_to_tell": 5}, "mean_difference": 0.187, "mean_absolute_difference_as_percent_of_the_mean_size": 57.5, "mean_absolute_difference_in_changes_between_members_as_percent_of_their_mean_size": 27.3}, "rev-vdW-DF2 against r²SCAN+rVV10": {"on_each_member's_sign": {"agree": 10, "disagree": 0}, "on_each_pair's_order": {"agree": 42, "disagree": 0, "too_close_to_tell": 3}, "mean_difference": 0.19, "mean_absolute_difference_as_percent_of_the_mean_size": 58.5, "mean_absolute_difference_in_changes_between_members_as_percent_of_their_mean_size": 8.2}, "ωB97M-V against r²SCAN+rVV10": {"on_each_member's_sign": {"agree": 8, "disagree": 0}, "on_each_pair's_order": {"agree": 26, "disagree": 1, "too_close_to_tell": 1}, "mean_difference": 0.158, "mean_absolute_difference_as_percent_of_the_mean_size": 45.3, "mean_absolute_difference_in_changes_between_members_as_percent_of_their_mean_size": 20.5}, "RPBE against r²SCAN+rVV10": {"on_each_member's_sign": {"agree": 4, "disagree": 6}, "on_each_pair's_order": {"agree": 32, "disagree": 7, "too_close_to_tell": 6}, "mean_difference": 1.18, "mean_absolute_difference_as_percent_of_the_mean_size": 364.0, "mean_absolute_difference_in_changes_between_members_as_percent_of_their_mean_size": 59.0}}}, {"quantity": "the adsorption energy, in eV", "methods_and_checks": ["Plane-wave PAW DFT on slabs in the DFT code, with no zero-point terms. A learned potential proposed the structures, r²SCAN+rVV10 converged them, and any other method is a single point on those. This sort of step hasn't been checked against measurements. Where 17 of our saddles' energies from the gas were set against experiments, mostly for small molecules on silicon and metals, r²SCAN+rVV10 was off by 0.38 eV on average (70% of their mean size), and too low in 16. On the same structures the error was 0.30 eV (55%) in rev-vdW-DF2, 0.28 eV (51%) in RPBE. RPBE has no dispersion term, so can put a state that dispersion binds, as it does a large adsorbed molecule, far too high. The methods' agreement is therefore also counted without it."], "members": [{"member": "AcOH", "note": "Its own record lists a doubt. Its path starts with one bond already parted, for which no saddle was located.", "r²SCAN+rVV10": -0.98, "HSE06-D3(BJ)": -0.96, "rev-vdW-DF2": -0.88, "RPBE": -0.3, "ωB97M-V": -0.86}, {"member": "CF₃COOH", "note": "Its own record lists a doubt. Its path starts with one bond already parted, for which no saddle was located.", "r²SCAN+rVV10": -0.97, "HSE06-D3(BJ)": -0.92, "rev-vdW-DF2": -0.83, "RPBE": -0.21, "ωB97M-V": -0.85}, {"member": "EtOH", "r²SCAN+rVV10": -0.85, "HSE06-D3(BJ)": -0.84, "rev-vdW-DF2": -0.81, "RPBE": -0.34, "ωB97M-V": -0.74}, {"member": "EtSH", "note": "Its own record lists a doubt.", "r²SCAN+rVV10": -0.68, "HSE06-D3(BJ)": -0.76, "rev-vdW-DF2": -0.56, "RPBE": 0.23, "ωB97M-V": -0.65}, {"member": "HCOOH", "note": "Its own record lists a doubt. Its path starts with one bond already parted, for which no saddle was located.", "r²SCAN+rVV10": -0.89, "HSE06-D3(BJ)": -0.88, "rev-vdW-DF2": -0.8, "RPBE": -0.33, "ωB97M-V": -0.78}, {"member": "H₂O₂", "note": "Its own record lists a doubt.", "r²SCAN+rVV10": -0.89, "HSE06-D3(BJ)": -0.83, "rev-vdW-DF2": -0.81, "RPBE": -0.32, "ωB97M-V": -0.73}, {"member": "H₂S", "r²SCAN+rVV10": -0.46, "HSE06-D3(BJ)": -0.51, "rev-vdW-DF2": -0.44, "RPBE": -0.14, "ωB97M-V": -0.39}, {"member": "MeOH", "r²SCAN+rVV10": -0.82, "HSE06-D3(BJ)": -0.81, "rev-vdW-DF2": -0.79, "RPBE": -0.35, "ωB97M-V": -0.72}, {"member": "MeSO₃H", "note": "Its own record lists a doubt. Its path starts with one bond already parted, for which no saddle was located. Its barrier is out of a deeper well, in which a bond has already changed.", "r²SCAN+rVV10": -1.03, "HSE06-D3(BJ)": -1.11, "rev-vdW-DF2": -0.94, "RPBE": -0.38, "ωB97M-V": -0.95}, {"member": "NH₃", "note": "Its own record lists a doubt.", "r²SCAN+rVV10": -0.86, "HSE06-D3(BJ)": -0.83, "rev-vdW-DF2": -0.74, "RPBE": -0.2, "ωB97M-V": -0.84}, {"member": "N₂H₄", "note": "Its own record lists a doubt.", "r²SCAN+rVV10": -1.12, "HSE06-D3(BJ)": -0.82, "rev-vdW-DF2": -0.87, "RPBE": 0.23, "ωB97M-V": -1.02}, {"member": "aniline", "note": "Its own record lists a doubt.", "r²SCAN+rVV10": -1.07, "HSE06-D3(BJ)": -1.19, "rev-vdW-DF2": -0.88, "RPBE": 0.19}, {"member": "phenol", "r²SCAN+rVV10": -0.9, "HSE06-D3(BJ)": -1.04, "rev-vdW-DF2": -0.81, "RPBE": -0.01}, {"member": "tBuOH", "r²SCAN+rVV10": -0.94, "HSE06-D3(BJ)": -0.93, "rev-vdW-DF2": -0.88, "RPBE": -0.28, "ωB97M-V": -0.83}], "agreement": {"margin": 0.03, "all methods but RPBE": {"on_each_member's_sign": {"agree": 14, "disagree": 0}, "on_each_pair's_order": {"agree": 51, "disagree": 15, "too_close_to_tell": 25}}, "all methods": {"on_each_member's_sign": {"agree": 10, "disagree": 3, "too_close_to_tell": 1}, "on_each_pair's_order": {"agree": 28, "disagree": 47, "too_close_to_tell": 16}}, "HSE06-D3(BJ) against r²SCAN+rVV10": {"on_each_member's_sign": {"agree": 14, "disagree": 0}, "on_each_pair's_order": {"agree": 64, "disagree": 10, "too_close_to_tell": 17}, "mean_difference": 0.00214, "mean_absolute_difference_as_percent_of_the_mean_size": 7.8, "mean_absolute_difference_in_changes_between_members_as_percent_of_their_mean_size": 61.0}, "rev-vdW-DF2 against r²SCAN+rVV10": {"on_each_member's_sign": {"agree": 14, "disagree": 0}, "on_each_pair's_order": {"agree": 63, "disagree": 3, "too_close_to_tell": 25}, "mean_difference": 0.101, "mean_absolute_difference_as_percent_of_the_mean_size": 11.4, "mean_absolute_difference_in_changes_between_members_as_percent_of_their_mean_size": 38.5}, "ωB97M-V against r²SCAN+rVV10": {"on_each_member's_sign": {"agree": 12, "disagree": 0}, "on_each_pair's_order": {"agree": 53, "disagree": 0, "too_close_to_tell": 13}, "mean_difference": 0.0942, "mean_absolute_difference_as_percent_of_the_mean_size": 10.8, "mean_absolute_difference_in_changes_between_members_as_percent_of_their_mean_size": 23.4}, "RPBE against r²SCAN+rVV10": {"on_each_member's_sign": {"agree": 10, "disagree": 3, "too_close_to_tell": 1}, "on_each_pair's_order": {"agree": 33, "disagree": 39, "too_close_to_tell": 19}, "mean_difference": 0.732, "mean_absolute_difference_as_percent_of_the_mean_size": 82.3, "mean_absolute_difference_in_changes_between_members_as_percent_of_their_mean_size": 177.2}}}, {"quantity": "the reaction energy, in eV", "methods_and_checks": ["Plane-wave PAW DFT on slabs in the DFT code, with no zero-point terms. A learned potential proposed the structures, r²SCAN+rVV10 converged them, and any other method is a single point on those. This sort of step hasn't been checked against measurements. Where 17 of our saddles' energies from the gas were set against experiments, mostly for small molecules on silicon and metals, r²SCAN+rVV10 was off by 0.38 eV on average (70% of their mean size), and too low in 16. On the same structures the error was 0.30 eV (55%) in rev-vdW-DF2, 0.28 eV (51%) in RPBE. RPBE has no dispersion term, so can put a state that dispersion binds, as it does a large adsorbed molecule, far too high. The methods' agreement is therefore also counted without it."], "members": [{"member": "AcOH", "note": "Its own record lists a doubt.", "r²SCAN+rVV10": -0.14, "HSE06-D3(BJ)": -0.14, "rev-vdW-DF2": -0.07, "RPBE": 0.31, "ωB97M-V": -0.14}, {"member": "CF₃COOH", "note": "Its own record lists a doubt.", "r²SCAN+rVV10": -0.13, "HSE06-D3(BJ)": -0.1, "rev-vdW-DF2": -0.04, "RPBE": 0.29, "ωB97M-V": -0.14}, {"member": "EtOH", "r²SCAN+rVV10": -0.25, "HSE06-D3(BJ)": -0.26, "rev-vdW-DF2": -0.23, "RPBE": 0.09, "ωB97M-V": -0.24}, {"member": "EtSH", "note": "Its own record lists a doubt.", "r²SCAN+rVV10": 0.32, "HSE06-D3(BJ)": 0.18, "rev-vdW-DF2": 0.33, "RPBE": 0.63, "ωB97M-V": 0.41}, {"member": "HCOOH", "note": "Its own record lists a doubt.", "r²SCAN+rVV10": -0.03, "HSE06-D3(BJ)": 0.11, "rev-vdW-DF2": 0.1, "RPBE": 0.53, "ωB97M-V": -0.06}, {"member": "H₂O₂", "note": "Its own record lists a doubt.", "r²SCAN+rVV10": -0.35, "HSE06-D3(BJ)": -0.2, "rev-vdW-DF2": -0.28, "RPBE": -0.05, "ωB97M-V": -0.24}, {"member": "H₂S", "r²SCAN+rVV10": 0.46, "HSE06-D3(BJ)": 0.33, "rev-vdW-DF2": 0.45, "RPBE": 0.51, "ωB97M-V": 0.52}, {"member": "MeOH", "r²SCAN+rVV10": -0.21, "HSE06-D3(BJ)": -0.2, "rev-vdW-DF2": -0.22, "RPBE": -0.04, "ωB97M-V": -0.19}, {"member": "MeSO₃H", "note": "Its own record lists a doubt. Its barrier is out of a deeper well, in which a bond has already changed.", "r²SCAN+rVV10": -0.54, "HSE06-D3(BJ)": -0.54, "rev-vdW-DF2": -0.38, "RPBE": 0.26, "ωB97M-V": -0.63}, {"member": "NH₃", "note": "Its own record lists a doubt.", "r²SCAN+rVV10": 0.8, "HSE06-D3(BJ)": 0.74, "rev-vdW-DF2": 0.77, "RPBE": 0.79, "ωB97M-V": 0.74}, {"member": "N₂H₄", "note": "Its own record lists a doubt.", "r²SCAN+rVV10": -0.05, "HSE06-D3(BJ)": -0.04, "rev-vdW-DF2": -0.03, "RPBE": 0.3, "ωB97M-V": 0.04}, {"member": "aniline", "note": "Its own record lists a doubt.", "r²SCAN+rVV10": 0.42, "HSE06-D3(BJ)": 0.28, "rev-vdW-DF2": 0.47, "RPBE": 0.87}, {"member": "phenol", "r²SCAN+rVV10": -0.24, "HSE06-D3(BJ)": -0.29, "rev-vdW-DF2": -0.19, "RPBE": 0.39}, {"member": "tBuOH", "r²SCAN+rVV10": -0.39, "HSE06-D3(BJ)": -0.42, "rev-vdW-DF2": -0.36, "RPBE": 0.15, "ωB97M-V": -0.38}], "agreement": {"margin": 0.03, "all methods but RPBE": {"on_each_member's_sign": {"agree": 12, "disagree": 2}, "on_each_pair's_order": {"agree": 80, "disagree": 3, "too_close_to_tell": 8}}, "all methods": {"on_each_member's_sign": {"agree": 6, "disagree": 8}, "on_each_pair's_order": {"agree": 66, "disagree": 18, "too_close_to_tell": 7}}, "HSE06-D3(BJ) against r²SCAN+rVV10": {"on_each_member's_sign": {"agree": 13, "disagree": 0, "too_close_to_tell": 1}, "on_each_pair's_order": {"agree": 84, "disagree": 2, "too_close_to_tell": 5}, "mean_difference": -0.0157, "mean_absolute_difference_as_percent_of_the_mean_size": 20.8, "mean_absolute_difference_in_changes_between_members_as_percent_of_their_mean_size": 23.4}, "rev-vdW-DF2 against r²SCAN+rVV10": {"on_each_member's_sign": {"agree": 12, "disagree": 0, "too_close_to_tell": 2}, "on_each_pair's_order": {"agree": 83, "disagree": 0, "too_close_to_tell": 8}, "mean_difference": 0.0464, "mean_absolute_difference_as_percent_of_the_mean_size": 17.3, "mean_absolute_difference_in_changes_between_members_as_percent_of_their_mean_size": 14.5}, "ωB97M-V against r²SCAN+rVV10": {"on_each_member's_sign": {"agree": 10, "disagree": 1, "too_close_to_tell": 1}, "on_each_pair's_order": {"agree": 63, "disagree": 0, "too_close_to_tell": 3}, "mean_difference": 0.0167, "mean_absolute_difference_as_percent_of_the_mean_size": 15.8, "mean_absolute_difference_in_changes_between_members_as_percent_of_their_mean_size": 16.7}, "RPBE against r²SCAN+rVV10": {"on_each_member's_sign": {"agree": 6, "disagree": 7, "too_close_to_tell": 1}, "on_each_pair's_order": {"agree": 68, "disagree": 14, "too_close_to_tell": 9}, "mean_difference": 0.383, "mean_absolute_difference_as_percent_of_the_mean_size": 124.2, "mean_absolute_difference_in_changes_between_members_as_percent_of_their_mean_size": 59.1}}}]}